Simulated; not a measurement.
{"pair": "Ge–Xe", "atomic_numbers": [32, 54], "series": ["Short-range repulsion between Ge and another atom", "Short-range repulsion between Xe and another atom"], "about": "The energy of two neutral atoms as they're pushed together, over that of the separate atoms in the same method. It sets how an ion scatters and slows in plasma etching, sputtering and implantation. Each value is that of the lowest electronic state found with the nuclei at rest. A real collision can be too fast to stay in that state, and can eject electrons, and in a solid the neighbours change the last few eV.", "method": "All-electron calculations in PySCF, spin-unrestricted, with scalar relativity (spin-free X2C), Gaussian nuclei, density fitting and no spin–orbit coupling. The basis is Dyall's uncontracted all-electron triple-zeta one, to which we added even-tempered diffuse functions, and d and f functions in its gaps. It has no counterpoise correction. Of the functionals, r²SCAN is the main one, and only ωB97M-V has a term for dispersion.", "search": "At each distance r²SCAN searched the spins and the numbers of filled σ, π, δ and φ orbitals, in the like double-zeta basis, with real orbitals and the symmetry C2v. It moved one electron at a time, tried the neighbouring distances' configurations and orbitals, and tried opposite spins on the two atoms. The other methods ranked up to twelve of its configurations within 2 eV of its lowest, in that basis. Its own lowest few and each of theirs were then run in the triple-zeta basis, where each method gives its lowest. They all start from r²SCAN's orbitals, so they can miss a state that it puts higher or lacks, as where Hartree–Fock would part the two spins further, or slide into another of the same symmetry. No solution's stability was tested, so one may be a saddle point, and too high. For each free atom, up to eight within 2 eV were run in every method. A d-block atom was also run from every high-spin filling of its s and d orbitals, and of their hybrids. Under about 100 eV, Hartree–Fock then made a like search of its own for the pair, and gives the lower of its two results. MP2 and CCSD(T) weren't run on that search's states.", "correlated_methods": "CCSD(T) is unrestricted MP2 in the triple-zeta basis, plus the difference between CCSD(T) and MP2 in the double-zeta one, without its highest empty orbitals. For the pair it's the lowest over the configurations that are lowest in r²SCAN, ωB97M-V or MP2. A run with an amplitude over 0.6 has broken down, and isn't counted, for the pair or for an atom. CCSD(T) also needs the same Hartree–Fock determinant in both bases. So under 100 eV it isn't given where a jump in the difference between their MP2 correlation energies suggests otherwise, as at about 0.2% of points. MP2 and CCSD(T) correlate the outer 32 of the 86 electrons, and are given only at distances where a gap still lies between those and the rest. In MP2 tests of four heavy pairs that freeze shallow shells, that raised the repulsion by up to 4% at 20 to 110 eV, and by up to 16% at a few eV.", "formulas": "ZBL, Kr–C and Molière aren't calculations of this pair. They're the general screened Coulomb formulas that simulators of sputtering and implantation use, with the last two on Firsov's screening length, as in SDTrimSP's manual (Mutzke et al., report IPP 2019-02).", "numerical_checks": "A sample of 89 pairs was searched again, about twice as widely. Atoms with open d shells are the hardest to search, and there is one such atom in 39 of those pairs, and two in 14. Of the sample's 1845 distances, the second search was over 0.05 eV lower at 5 (at worst by 0.08 eV, for Mg–La at 2.2 Å, or 4% of its energy of 2.11 eV), and the first at 4 (at worst by 0.12 eV, for Br–Zr at 2 Å, or 7.1% of its energy of -1.67 eV). At 24 test geometries of 12 pairs, a much finer grid, exact integrals on the same density, and dropping fewer nearly dependent functions each moved r²SCAN's repulsion by at most 0.004 eV, and at most 0.7%.", "lab_check": "This sort of pair hasn't been checked against measurements, which we have only for pairs of noble gases. Pairs of noble gases missed our check against 26 curves of 14 pairs, which were fitted to the scattering of fast beams between 1954 and 1974, and mostly come from one review (Leonas, Sov. Phys. Usp. 15, 266 (1973)). At the middles of those curves, from 0.4 to 78 eV, r²SCAN's closest approach is off by a mean 5.4% (the mark was 5%, the signed mean is +3.7% and the worst 13%), CCSD(T)'s by 5.4% and the ZBL formula's by 9.7%. In its changes between pairs, of a mean 0.61 Å, r²SCAN is off by 21% (the mark was a third), with the right sign in 219 of the 222 over 0.1 Å.", "free_atoms_in_r²SCAN": {"Ge": {"spin": 2, "highest_filled_level_eV": -4.69}, "Xe": {"spin": 0, "highest_filled_level_eV": -8.59}}, "energies_eV": [{"distance_Å": 0.3, "r²SCAN": 10213.7, "LDA": 10187.2, "PBE0": 10207.3, "ωB97M-V": 10213.3, "Hartree–Fock": 10226.1, "ZBL": 10592.7, "Kr–C": 10070.1, "Molière": 10684.7}, {"distance_Å": 0.35, "r²SCAN": 6918.9, "LDA": 6896.8, "PBE0": 6914.7, "ωB97M-V": 6919.8, "Hartree–Fock": 6933.3, "ZBL": 7097.7, "Kr–C": 6739.1, "Molière": 7479.5}, {"distance_Å": 0.4, "r²SCAN": 4854.4, "LDA": 4836.3, "PBE0": 4851.5, "ωB97M-V": 4855.8, "Hartree–Fock": 4869.2, "ZBL": 4922.3, "Kr–C": 4656.6, "Molière": 5399.5}, {"distance_Å": 0.45, "r²SCAN": 3414.7, "LDA": 3400.9, "PBE0": 3412.7, "ωB97M-V": 3416.4, "Hartree–Fock": 3425.1, "ZBL": 3508.9, "Kr–C": 3301.9, "Molière": 3984.4}, {"distance_Å": 0.5, "r²SCAN": 2468.5, "LDA": 2456.7, "PBE0": 2467.1, "ωB97M-V": 2470.1, "Hartree–Fock": 2478.5, "ZBL": 2558.0, "Kr–C": 2392.0, "Molière": 2988.0}, {"distance_Å": 0.6, "r²SCAN": 1394.6, "LDA": 1385.8, "PBE0": 1393.8, "ωB97M-V": 1396.7, "Hartree–Fock": 1404.0, "ZBL": 1432.4, "Kr–C": 1321.7, "Molière": 1738.6}, {"distance_Å": 0.7, "r²SCAN": 836.6, "LDA": 829.8, "PBE0": 836.3, "ωB97M-V": 838.5, "Hartree–Fock": 845.5, "MP2": 839.6, "CCSD(T)": 840.6, "ZBL": 845.4, "Kr–C": 769.9, "Molière": 1044.0}, {"distance_Å": 0.8, "r²SCAN": 509.7, "LDA": 504.3, "PBE0": 509.7, "ωB97M-V": 511.4, "Hartree–Fock": 517.3, "MP2": 511.2, "CCSD(T)": 512.4, "ZBL": 518.7, "Kr–C": 466.2, "Molière": 640.7}, {"distance_Å": 0.9, "r²SCAN": 314.8, "LDA": 310.6, "PBE0": 314.9, "ωB97M-V": 316.3, "Hartree–Fock": 320.5, "MP2": 315.3, "CCSD(T)": 316.3, "ZBL": 328.2, "Kr–C": 290.5, "Molière": 399.6}, {"distance_Å": 1.0, "r²SCAN": 201.0, "LDA": 197.7, "PBE0": 201.2, "ωB97M-V": 202.2, "Hartree–Fock": 205.5, "MP2": 201.1, "CCSD(T)": 201.9, "ZBL": 213.0, "Kr–C": 185.0, "Molière": 252.4}, {"distance_Å": 1.1, "r²SCAN": 133.1, "LDA": 130.4, "PBE0": 133.3, "ωB97M-V": 134.1, "Hartree–Fock": 136.8, "MP2": 133.0, "CCSD(T)": 133.8, "ZBL": 141.3, "Kr–C": 119.7, "Molière": 161.0}, {"distance_Å": 1.2, "r²SCAN": 90.51, "LDA": 88.25, "PBE0": 90.74, "ωB97M-V": 91.39, "Hartree–Fock": 93.9, "MP2": 90.38, "CCSD(T)": 91.1, "ZBL": 95.55, "Kr–C": 78.37, "Molière": 103.6}, {"distance_Å": 1.3, "r²SCAN": 62.51, "LDA": 60.54, "PBE0": 62.72, "ωB97M-V": 63.25, "Hartree–Fock": 65.62, "MP2": 62.38, "CCSD(T)": 63.06, "ZBL": 65.79, "Kr–C": 51.83, "Molière": 67.1}, {"distance_Å": 1.4, "r²SCAN": 43.43, "LDA": 41.71, "PBE0": 43.62, "ωB97M-V": 44.07, "Hartree–Fock": 46.27, "MP2": 43.33, "CCSD(T)": 43.95, "ZBL": 46.03, "Kr–C": 34.55, "Molière": 43.72}, {"distance_Å": 1.5, "r²SCAN": 30.19, "LDA": 28.7, "PBE0": 30.36, "ωB97M-V": 30.74, "Hartree–Fock": 32.74, "MP2": 30.14, "CCSD(T)": 30.69, "ZBL": 32.69, "Kr–C": 23.17, "Molière": 28.64}, {"distance_Å": 1.6, "r²SCAN": 20.94, "LDA": 19.65, "PBE0": 21.09, "ωB97M-V": 21.42, "Hartree–Fock": 23.21, "MP2": 20.95, "CCSD(T)": 21.42, "ZBL": 23.53, "Kr–C": 15.62, "Molière": 18.84}, {"distance_Å": 1.8, "r²SCAN": 9.925, "LDA": 8.976, "PBE0": 10.06, "ωB97M-V": 10.33, "Hartree–Fock": 11.71, "MP2": 10.06, "CCSD(T)": 10.38, "ZBL": 12.63, "Kr–C": 7.193, "Molière": 8.249}, {"distance_Å": 2.0, "r²SCAN": 4.544, "LDA": 3.824, "PBE0": 4.666, "ωB97M-V": 4.892, "Hartree–Fock": 5.974, "MP2": 4.739, "CCSD(T)": 4.956, "ZBL": 7.055, "Kr–C": 3.356, "Molière": 3.656}, {"distance_Å": 2.2, "r²SCAN": 1.935, "LDA": 1.366, "PBE0": 2.037, "ωB97M-V": 2.229, "Hartree–Fock": 3.088, "MP2": 2.142, "CCSD(T)": 2.293, "ZBL": 4.062, "Kr–C": 1.582, "Molière": 1.637}, {"distance_Å": 2.4, "r²SCAN": 0.695, "LDA": 0.233, "PBE0": 0.777, "ωB97M-V": 0.932, "Hartree–Fock": 1.616, "MP2": 0.882, "CCSD(T)": 0.991, "ZBL": 2.395, "Kr–C": 0.752, "Molière": 0.739}, {"distance_Å": 2.6, "r²SCAN": 0.136, "LDA": -0.245, "PBE0": 0.197, "ωB97M-V": 0.312, "Hartree–Fock": 0.852, "MP2": 0.285, "CCSD(T)": 0.366, "ZBL": 1.438, "Kr–C": 0.36, "Molière": 0.336}, {"distance_Å": 2.8, "r²SCAN": -0.088, "LDA": -0.402, "PBE0": -0.045, "ωB97M-V": 0.031, "Hartree–Fock": 0.449, "MP2": 0.017, "CCSD(T)": 0.079, "ZBL": 0.875, "Kr–C": 0.174, "Molière": 0.154}, {"distance_Å": 3.0, "r²SCAN": -0.155, "LDA": -0.408, "PBE0": -0.124, "ωB97M-V": -0.081, "Hartree–Fock": 0.235, "MP2": -0.089, "CCSD(T)": -0.042, "ZBL": 0.538, "Kr–C": 0.084, "Molière": 0.071}], "closest_approach": {"about": "The turning point of a head-on collision with that energy in the centre-of-mass frame, by interpolating each method's energies.", "values": [{"energy_eV": 1, "distance_Å": {"r²SCAN": 2.334, "LDA": 2.249, "PBE0": 2.351, "ωB97M-V": 2.385, "Hartree–Fock": 2.55, "MP2": 2.374, "CCSD(T)": 2.398, "ZBL": 2.746, "Kr–C": 2.323, "Molière": 2.324}, "formulas'_errors_in_%_of_r²SCAN's_distance": {"ZBL": 17.6, "Kr–C": -0.5, "Molière": -0.5}, "of_the_methods_but_Hartree–Fock": {"spread_in_%_of_r²SCAN's_distance": 6.4, "against_ZBL": "all stop the atoms closer together"}}, {"energy_eV": 3, "distance_Å": {"r²SCAN": 2.1, "LDA": 2.052, "PBE0": 2.109, "ωB97M-V": 2.126, "Hartree–Fock": 2.209, "MP2": 2.117, "CCSD(T)": 2.132, "ZBL": 2.314, "Kr–C": 2.03, "Molière": 2.049}, "formulas'_errors_in_%_of_r²SCAN's_distance": {"ZBL": 10.2, "Kr–C": -3.4, "Molière": -2.4}, "of_the_methods_but_Hartree–Fock": {"spread_in_%_of_r²SCAN's_distance": 3.8, "against_ZBL": "all stop the atoms closer together"}}, {"energy_eV": 10, "distance_Å": {"r²SCAN": 1.798, "LDA": 1.773, "PBE0": 1.802, "ωB97M-V": 1.809, "Hartree–Fock": 1.847, "MP2": 1.802, "CCSD(T)": 1.81, "ZBL": 1.879, "Kr–C": 1.715, "Molière": 1.753}, "formulas'_errors_in_%_of_r²SCAN's_distance": {"ZBL": 4.5, "Kr–C": -4.6, "Molière": -2.5}, "of_the_methods_but_Hartree–Fock": {"spread_in_%_of_r²SCAN's_distance": 2.1, "against_ZBL": "all stop the atoms closer together"}}, {"energy_eV": 30, "distance_Å": {"r²SCAN": 1.502, "LDA": 1.488, "PBE0": 1.503, "ωB97M-V": 1.507, "Hartree–Fock": 1.525, "MP2": 1.501, "CCSD(T)": 1.506, "ZBL": 1.526, "Kr–C": 1.435, "Molière": 1.489}, "formulas'_errors_in_%_of_r²SCAN's_distance": {"ZBL": 1.6, "Kr–C": -4.4, "Molière": -0.9}, "of_the_methods_but_Hartree–Fock": {"spread_in_%_of_r²SCAN's_distance": 1.2, "against_ZBL": "all stop the atoms closer together"}}, {"energy_eV": 100, "distance_Å": {"r²SCAN": 1.174, "LDA": 1.167, "PBE0": 1.174, "ωB97M-V": 1.176, "Hartree–Fock": 1.183, "MP2": 1.173, "CCSD(T)": 1.175, "ZBL": 1.188, "Kr–C": 1.142, "Molière": 1.208}, "formulas'_errors_in_%_of_r²SCAN's_distance": {"ZBL": 1.2, "Kr–C": -2.7, "Molière": 2.9}, "of_the_methods_but_Hartree–Fock": {"spread_in_%_of_r²SCAN's_distance": 0.7, "against_ZBL": "all stop the atoms closer together"}}, {"energy_eV": 300, "distance_Å": {"r²SCAN": 0.91, "LDA": 0.907, "PBE0": 0.911, "ωB97M-V": 0.911, "Hartree–Fock": 0.914, "MP2": 0.911, "CCSD(T)": 0.911, "ZBL": 0.92, "Kr–C": 0.893, "Molière": 0.962}, "formulas'_errors_in_%_of_r²SCAN's_distance": {"ZBL": 1.1, "Kr–C": -1.9, "Molière": 5.7}, "of_the_methods_but_Hartree–Fock": {"spread_in_%_of_r²SCAN's_distance": 0.4, "against_ZBL": "all stop the atoms closer together"}}, {"energy_eV": 1000, "distance_Å": {"r²SCAN": 0.664, "LDA": 0.663, "PBE0": 0.664, "ωB97M-V": 0.665, "Hartree–Fock": 0.666, "ZBL": 0.667, "Kr–C": 0.651, "Molière": 0.709}, "formulas'_errors_in_%_of_r²SCAN's_distance": {"ZBL": 0.4, "Kr–C": -2.1, "Molière": 6.7}, "of_the_methods_but_Hartree–Fock": {"spread_in_%_of_r²SCAN's_distance": 0.3, "against_ZBL": "all stop the atoms closer together"}}, {"energy_eV": 3000, "distance_Å": {"r²SCAN": 0.4695, "LDA": 0.4688, "PBE0": 0.4694, "ωB97M-V": 0.4695, "Hartree–Fock": 0.47, "ZBL": 0.4744, "Kr–C": 0.4646, "Molière": 0.4993}, "formulas'_errors_in_%_of_r²SCAN's_distance": {"ZBL": 1.0, "Kr–C": -1.0, "Molière": 6.4}, "of_the_methods_but_Hartree–Fock": {"spread_in_%_of_r²SCAN's_distance": 0.2, "against_ZBL": "all stop the atoms closer together"}}]}, "momentum_transfer_cross_section": {"about": "The classical scattering integral of 1 − cos θ over the impact area, at that energy in the centre-of-mass frame, by our own quadrature. A calculated curve counts only where it's positive, so the pair's attraction is left out. The nuclear stopping is the energy that the moving atom loses to one at rest, integrated over the impact area, and so is that area times half its loss in a head-on collision. It's for the elements' mean masses, and leaves out electronic stopping.", "values": [{"energy_eV": 100, "area_Å²": {"r²SCAN": 5.07, "LDA": 5.01, "PBE0": 5.08, "ωB97M-V": 5.09, "Hartree–Fock": 5.16, "MP2": 5.06, "CCSD(T)": 5.09, "ZBL": 5.15, "Kr–C": 4.71, "Molière": 5.2}, "formulas'_errors_in_%_of_r²SCAN's_area": {"ZBL": 1.5, "Kr–C": -7.1, "Molière": 2.5}, "nuclear_stopping": {"Ge on Xe": {"energy_in_the_laboratory_eV": 155, "eV_Å²": {"r²SCAN": 361.0, "ZBL": 367.0}}, "Xe on Ge": {"energy_in_the_laboratory_eV": 281, "eV_Å²": {"r²SCAN": 653.0, "ZBL": 663.0}}}}, {"energy_eV": 300, "area_Å²": {"r²SCAN": 3.09, "LDA": 3.07, "PBE0": 3.09, "ωB97M-V": 3.1, "Hartree–Fock": 3.12, "MP2": 3.09, "CCSD(T)": 3.1, "ZBL": 3.16, "Kr–C": 2.97, "Molière": 3.4}, "formulas'_errors_in_%_of_r²SCAN's_area": {"ZBL": 2.2, "Kr–C": -4.0, "Molière": 9.9}, "nuclear_stopping": {"Ge on Xe": {"energy_in_the_laboratory_eV": 466, "eV_Å²": {"r²SCAN": 661.0, "ZBL": 675.0}}, "Xe on Ge": {"energy_in_the_laboratory_eV": 842, "eV_Å²": {"r²SCAN": 1190.0, "ZBL": 1220.0}}}}, {"energy_eV": 1000, "area_Å²": {"r²SCAN": 1.71, "LDA": 1.7, "PBE0": 1.71, "ωB97M-V": 1.71, "Hartree–Fock": 1.72, "ZBL": 1.72, "Kr–C": 1.64, "Molière": 1.93}, "formulas'_errors_in_%_of_r²SCAN's_area": {"ZBL": 0.8, "Kr–C": -4.3, "Molière": 13.2}, "nuclear_stopping": {"Ge on Xe": {"energy_in_the_laboratory_eV": 1553, "eV_Å²": {"r²SCAN": 1220.0, "ZBL": 1230.0}}, "Xe on Ge": {"energy_in_the_laboratory_eV": 2808, "eV_Å²": {"r²SCAN": 2200.0, "ZBL": 2220.0}}}}, {"energy_eV": 3000, "area_Å²": {"r²SCAN": 0.891, "LDA": 0.889, "PBE0": 0.891, "ωB97M-V": 0.892, "Hartree–Fock": 0.894, "ZBL": 0.907, "Kr–C": 0.868, "Molière": 1.02}, "formulas'_errors_in_%_of_r²SCAN's_area": {"ZBL": 1.8, "Kr–C": -2.7, "Molière": 14.7}, "nuclear_stopping": {"Ge on Xe": {"energy_in_the_laboratory_eV": 4660, "eV_Å²": {"r²SCAN": 1900.0, "ZBL": 1940.0}}, "Xe on Ge": {"energy_in_the_laboratory_eV": 8423, "eV_Å²": {"r²SCAN": 3440.0, "ZBL": 3510.0}}}}]}, "electronic_states": {"about": "In r²SCAN. The screening is the energy as a share of the bare nuclei's repulsion. The spin is the excess of electrons with one spin over those with the other, or 2S. Where S² is well over S(S + 1), the determinant mixes several spin states, and its spin needn't be the true ground state's. Other methods' spins are given where their lowest configuration's differs. A dipole is positive if the second atom's end is. The next configuration's energy is over the lowest's, and is given only where one that was run lies within 1 eV. It has to differ in its numbers of σ, π, δ or φ electrons, or of doubly filled orbitals.", "values": [{"distance_Å": 0.3, "screening": 0.123, "electrons": "32 σ, 36 π, 14 δ, 4 φ", "spin": 2, "S²": 2.01, "highest_filled_level_eV": -2.11, "dipole_D": -0.06, "next_configuration_eV": 0.05, "starts_tried": 17}, {"distance_Å": 0.35, "screening": 0.0973, "electrons": "32 σ, 36 π, 14 δ, 4 φ", "spin": 0, "S²": 1.0, "highest_filled_level_eV": -2.19, "dipole_D": 0.11, "spin_in_other_methods": {"LDA": 2, "PBE0": 2, "ωB97M-V": 2, "Hartree–Fock": 2}, "next_configuration_eV": 0.65, "starts_tried": 17}, {"distance_Å": 0.4, "screening": 0.078, "electrons": "32 σ, 36 π, 14 δ, 4 φ", "spin": 0, "S²": 1.0, "highest_filled_level_eV": -1.54, "dipole_D": 0.27, "spin_in_other_methods": {"LDA": 2, "PBE0": 2, "ωB97M-V": 2, "Hartree–Fock": 2}, "next_configuration_eV": 0.62, "starts_tried": 22}, {"distance_Å": 0.45, "screening": 0.0618, "electrons": "33 σ, 36 π, 14 δ, 3 φ", "spin": 4, "S²": 6.0, "highest_filled_level_eV": -2.63, "dipole_D": -0.52, "spin_in_other_methods": {"LDA": 2}, "next_configuration_eV": 0.09, "starts_tried": 23}, {"distance_Å": 0.5, "screening": 0.0496, "electrons": "34 σ, 36 π, 14 δ, 2 φ", "spin": 4, "S²": 6.01, "highest_filled_level_eV": -3.28, "dipole_D": -2.61, "starts_tried": 33}, {"distance_Å": 0.6, "screening": 0.0336, "electrons": "35 σ, 37 π, 14 δ", "spin": 4, "S²": 6.0, "highest_filled_level_eV": -3.14, "dipole_D": 0.91, "spin_in_other_methods": {"ωB97M-V": 2}, "next_configuration_eV": 0.45, "starts_tried": 24}, {"distance_Å": 0.7, "screening": 0.0235, "electrons": "36 σ, 38 π, 12 δ", "spin": 2, "S²": 2.03, "highest_filled_level_eV": -3.17, "dipole_D": 0.81, "next_configuration_eV": 0.16, "starts_tried": 26}, {"distance_Å": 0.8, "screening": 0.0164, "electrons": "36 σ, 38 π, 12 δ", "spin": 2, "S²": 2.02, "highest_filled_level_eV": -3.17, "dipole_D": 0.78, "starts_tried": 20}, {"distance_Å": 0.9, "screening": 0.0114, "electrons": "36 σ, 38 π, 12 δ", "spin": 2, "S²": 2.02, "highest_filled_level_eV": -3.21, "dipole_D": 1.61, "starts_tried": 17}, {"distance_Å": 1.0, "screening": 0.00808, "electrons": "36 σ, 38 π, 12 δ", "spin": 2, "S²": 2.01, "highest_filled_level_eV": -3.32, "dipole_D": 2.37, "starts_tried": 17}, {"distance_Å": 1.1, "screening": 0.00588, "electrons": "36 σ, 38 π, 12 δ", "spin": 2, "S²": 2.01, "highest_filled_level_eV": -3.43, "dipole_D": 2.9, "starts_tried": 17}, {"distance_Å": 1.2, "screening": 0.00436, "electrons": "36 σ, 38 π, 12 δ", "spin": 2, "S²": 2.01, "highest_filled_level_eV": -3.52, "dipole_D": 3.24, "starts_tried": 17}, {"distance_Å": 1.3, "screening": 0.00327, "electrons": "36 σ, 38 π, 12 δ", "spin": 2, "S²": 2.01, "highest_filled_level_eV": -3.59, "dipole_D": 3.5, "starts_tried": 16}, {"distance_Å": 1.4, "screening": 0.00244, "electrons": "36 σ, 38 π, 12 δ", "spin": 2, "S²": 2.01, "highest_filled_level_eV": -3.65, "dipole_D": 3.7, "starts_tried": 12}, {"distance_Å": 1.5, "screening": 0.00182, "electrons": "36 σ, 38 π, 12 δ", "spin": 2, "S²": 2.01, "highest_filled_level_eV": -3.69, "dipole_D": 3.86, "starts_tried": 12}, {"distance_Å": 1.6, "screening": 0.00135, "electrons": "36 σ, 38 π, 12 δ", "spin": 2, "S²": 2.01, "highest_filled_level_eV": -3.74, "dipole_D": 3.97, "starts_tried": 10}, {"distance_Å": 1.8, "screening": 0.000718, "electrons": "36 σ, 38 π, 12 δ", "spin": 2, "S²": 2.01, "highest_filled_level_eV": -3.82, "dipole_D": 3.98, "starts_tried": 10}, {"distance_Å": 2.0, "screening": 0.000365, "electrons": "36 σ, 38 π, 12 δ", "spin": 2, "S²": 2.01, "highest_filled_level_eV": -3.9, "dipole_D": 3.78, "starts_tried": 10}, {"distance_Å": 2.2, "screening": 0.000171, "electrons": "36 σ, 38 π, 12 δ", "spin": 2, "S²": 2.01, "highest_filled_level_eV": -3.99, "dipole_D": 3.43, "starts_tried": 10}, {"distance_Å": 2.4, "screening": 6.7e-05, "electrons": "36 σ, 38 π, 12 δ", "spin": 2, "S²": 2.01, "highest_filled_level_eV": -4.08, "dipole_D": 3.02, "starts_tried": 10}, {"distance_Å": 2.6, "screening": 1.42e-05, "electrons": "36 σ, 38 π, 12 δ", "spin": 2, "S²": 2.01, "highest_filled_level_eV": -4.17, "dipole_D": 2.59, "starts_tried": 10}, {"distance_Å": 2.8, "screening": -9.92e-06, "electrons": "36 σ, 38 π, 12 δ", "spin": 2, "S²": 2.01, "highest_filled_level_eV": -4.26, "dipole_D": 2.16, "starts_tried": 10}, {"distance_Å": 3.0, "screening": -1.87e-05, "electrons": "36 σ, 38 π, 12 δ", "spin": 2, "S²": 2.01, "highest_filled_level_eV": -4.35, "dipole_D": 1.75, "next_configuration_eV": 0.8, "starts_tried": 10}]}, "convergence_with_the_basis": [{"distance_Å": 0.45, "r²SCAN_eV": {"double_zeta": 3461.8, "triple_zeta": 3414.7, "quadruple_zeta": 3403.4}, "triple_over_quadruple_in_%": 0.3}, {"distance_Å": 0.9, "r²SCAN_eV": {"double_zeta": 318.1, "triple_zeta": 314.8, "quadruple_zeta": 314.0}, "triple_over_quadruple_in_%": 0.3}, {"distance_Å": 1.5, "r²SCAN_eV": {"double_zeta": 30.44, "triple_zeta": 30.19, "quadruple_zeta": 30.06}, "triple_over_quadruple_in_%": 0.4}, {"distance_Å": 2.2, "r²SCAN_eV": {"double_zeta": 1.993, "triple_zeta": 1.935, "quadruple_zeta": 1.915}, "triple_over_quadruple_in_%": 1.0}], "against_VASP": {"about": "How close VASP's PAW files can come. These are other runs than those above: r²SCAN without spin and with Fermi smearing of 0.3 eV, for the pair and its atoms, so that both codes treat spin and occupations alike. The values are free energies. VASP had its PBE-made files, a cubic box of 11 Å and the stated cutoff. Its error is against PySCF with all electrons, and includes those of its frozen cores, its overlapping spheres, its cutoff and its box, and that of PySCF's basis. The box's reached 3.5% in tests with Cs, at 3 eV. VASP's error is given as a percentage only where the all-electron repulsion is over 3 eV. A null is a run that didn't converge or finish, as VASP's may not where its spheres overlap far.", "values": [{"distance_Å": 1.0, "all_electrons_eV": 201.0, "VASP_eV": {"Ge and Xe at 400 eV": 141.7, "Ge_d and Xe at 400 eV": 318.7, "Ge_sv_GW and Xe_sv_GW at 900 eV": 274.1}, "error_in_%": {"Ge and Xe at 400 eV": -29.5, "Ge_d and Xe at 400 eV": 58.6, "Ge_sv_GW and Xe_sv_GW at 900 eV": 36.4}}, {"distance_Å": 1.1, "all_electrons_eV": 133.1, "VASP_eV": {"Ge and Xe at 400 eV": 108.3, "Ge_d and Xe at 400 eV": 211.1, "Ge_sv_GW and Xe_sv_GW at 900 eV": 164.6}, "error_in_%": {"Ge and Xe at 400 eV": -18.6, "Ge_d and Xe at 400 eV": 58.6, "Ge_sv_GW and Xe_sv_GW at 900 eV": 23.7}}, {"distance_Å": 1.2, "all_electrons_eV": 90.5, "VASP_eV": {"Ge and Xe at 400 eV": 81.59, "Ge_d and Xe at 400 eV": 137.2, "Ge_sv_GW and Xe_sv_GW at 900 eV": 103.0}, "error_in_%": {"Ge and Xe at 400 eV": -9.8, "Ge_d and Xe at 400 eV": 51.6, "Ge_sv_GW and Xe_sv_GW at 900 eV": 13.8}}, {"distance_Å": 1.3, "all_electrons_eV": 62.5, "VASP_eV": {"Ge and Xe at 400 eV": 60.54, "Ge_d and Xe at 400 eV": 88.04, "Ge_sv_GW and Xe_sv_GW at 900 eV": 66.79}, "error_in_%": {"Ge and Xe at 400 eV": -3.1, "Ge_d and Xe at 400 eV": 40.9, "Ge_sv_GW and Xe_sv_GW at 900 eV": 6.9}}, {"distance_Å": 1.4, "all_electrons_eV": 43.42, "VASP_eV": {"Ge and Xe at 400 eV": 44.23, "Ge_d and Xe at 400 eV": 56.3, "Ge_sv_GW and Xe_sv_GW at 900 eV": 44.57}, "error_in_%": {"Ge and Xe at 400 eV": 1.9, "Ge_d and Xe at 400 eV": 29.7, "Ge_sv_GW and Xe_sv_GW at 900 eV": 2.6}}, {"distance_Å": 1.5, "all_electrons_eV": 30.19, "VASP_eV": {"Ge and Xe at 400 eV": 31.81, "Ge_d and Xe at 400 eV": 36.23, "Ge_sv_GW and Xe_sv_GW at 900 eV": 30.43}, "error_in_%": {"Ge and Xe at 400 eV": 5.4, "Ge_d and Xe at 400 eV": 20.0, "Ge_sv_GW and Xe_sv_GW at 900 eV": 0.8}}, {"distance_Å": 1.6, "all_electrons_eV": 20.94, "VASP_eV": {"Ge and Xe at 400 eV": 22.54, "Ge_d and Xe at 400 eV": 23.68, "Ge_sv_GW and Xe_sv_GW at 900 eV": 21.03}, "error_in_%": {"Ge and Xe at 400 eV": 7.6, "Ge_d and Xe at 400 eV": 13.0, "Ge_sv_GW and Xe_sv_GW at 900 eV": 0.4}}, {"distance_Å": 1.8, "all_electrons_eV": 9.97, "VASP_eV": {"Ge and Xe at 400 eV": 10.93, "Ge_d and Xe at 400 eV": 10.66, "Ge_sv_GW and Xe_sv_GW at 900 eV": 10.02}, "error_in_%": {"Ge and Xe at 400 eV": 9.6, "Ge_d and Xe at 400 eV": 7.0, "Ge_sv_GW and Xe_sv_GW at 900 eV": 0.5}}, {"distance_Å": 2.0, "all_electrons_eV": 4.638, "VASP_eV": {"Ge and Xe at 400 eV": 5.116, "Ge_d and Xe at 400 eV": 4.954, "Ge_sv_GW and Xe_sv_GW at 900 eV": 4.663}, "error_in_%": {"Ge and Xe at 400 eV": 10.3, "Ge_d and Xe at 400 eV": 6.8, "Ge_sv_GW and Xe_sv_GW at 900 eV": 0.5}}, {"distance_Å": 2.2, "all_electrons_eV": 2.077, "VASP_eV": {"Ge and Xe at 400 eV": 2.305, "Ge_d and Xe at 400 eV": 2.25, "Ge_sv_GW and Xe_sv_GW at 900 eV": 2.089}}]}, "run_times": ["a free atom's levels in PySCF, in r²SCAN and then Hartree–Fock, to choose its frozen core, 2 runs (1 atoms): 3 to 4 s each on 16 vCPUs (AMD EPYC).", "all-electron runs of a free atom in PySCF: a search of its configurations in r²SCAN, and then LDA, PBE0, ωB97M-V, Hartree–Fock, MP2 and CCSD(T), 2 runs (1 atoms): 18 to 33 s each on 16 vCPUs (AMD EPYC).", "all-electron runs of the pair at each distance in PySCF: a search of its configurations in r²SCAN, and then LDA, PBE0, ωB97M-V, Hartree–Fock, MP2 and CCSD(T) (2 atoms): 4,347 s on 32 vCPUs (AMD EPYC).", "a search of the pair's configurations, in all-electron Hartree–Fock in PySCF (2 atoms): 1,404 s on 16 vCPUs (AMD EPYC).", "all-electron r²SCAN single points without spin in PySCF, of the pair and its atoms (2 atoms): 117 s on 16 vCPUs (AMD EPYC)."]}